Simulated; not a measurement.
{"material": "BaGe₆ on 3C-SiC(001)", "family": "contacts to silicon carbide", "design": {"semiconductor": "3C-SiC", "face": "(001)", "contact": "BaGe6"}, "name": "BaGe₆ on 3C-SiC(001)", "semiconductor": "3C-SiC", "semiconductor_face": "(001)", "contact": "BaGe6", "contact_structure": "relaxed from COD 4341768", "contact_space_group": "Cmcm", "spin": "none, so any magnetic order is left out", "terminating_element": null, "segregated_element": null, "method": "Periodic cells of alternating semiconductor and contact, each with two interfaces and its own orientation of the contact, which takes the strain. The learned potential PET-MAD chose each cell's endings and arrangement. Our DFT code then relaxed all but the semiconductor's middle in r²SCAN (PAW, 480 eV). A barrier joins r²SCAN's Fermi level to the bulk's HSE06 band edges through the electrostatic potential in that middle, with spin–orbit coupling in the valence edge. It and the interface energy are means of the cell's two interfaces. The interface energy is against the bulk semiconductor and the strained contact, whose strain energy is the learned potential's, at the chemical potentials given, which are in the middle of any range that is left free, and against the pure element for any added atoms. That with no reservoir has each cell at the potentials that favour it least, of those that the two crystals allow. A relaxation has settled once its forces are under 0.12 eV/Å and the next step promises under 0.03 eV, or once they are under 0.35 eV/Å and two steps have gained under 0.03 eV.", "check_against_measurements": {"summary": "This method failed its comparison with measurements on such contacts. Against 8 published barriers of cleanly laid or reacted contacts on bare 6H-SiC, it was 0.39 eV off (root mean square), and 0.18 eV too high on average. Seven more, on oxygen-covered 3C-SiC, were 0.71 eV too low. Over all 15, the difference between two contacts was 0.51 eV off, which is worse than the 0.41 eV of predicting none, and had the right sign in only 12 of 23 pairs that differ by 0.2 eV or more. Most compounds, and interface energies, are unchecked. The calculated gaps are 0.11 to 0.14 eV under the measured ones in Hara's thesis (Kyoto University). So these values are this method's, and aren't known to be a real contact's.", "properties": {}}, "notes": ["with one cell, the barrier is that of the arrangement found, and another search could give a different one", "every interface is clean and at 0 K; the search lets the outer 3 to 4 Å of each crystal mix, which for a reactive metal can take up most or all of the contact, as that may be only 11 Å thick", "the search is short and can miss the lowest arrangement, and the barriers have no image lowering or band bending", "the k-mesh is shifted to leave out the zone's centre, so states at a band's very edge aren't sampled; a negative barrier means that the Fermi level lies in the band, and its size is rough", "VASP supplied the band edges' small steps from the k-mesh to the true extrema, and the spin–orbit shift"], "electron_barrier_eV": 0.48, "hole_barrier_eV": 1.74, "hse06_band_gap_eV": 2.22, "interface_energy_J_per_m2": 1.14, "interface_energy_with_no_reservoir_J_per_m2": 1.62, "values_are": "means over the cells", "cells_without_a_result": 0, "barrier_standard_error_eV": 0.37, "barrier_standard_error_is": "from the difference between a cell's two interfaces", "chemical_potentials_against_the_elements_eV": {"Si": -0.36, "C": -0.36, "Ba": -0.63, "Ge": -0.1}, "cells": [{"contact_face": "(001)", "contact_strains_percent": [4.2, -6.0], "area_angstrom2": 75.8, "formula": "C80Ba11Ge49Si88", "electron_barrier_eV": 0.48, "hole_barrier_eV": 1.74, "interface_energy_J_per_m2": 1.14, "rough_electron_barriers_at_the_semiconductors_upper_and_lower_faces_from_the_field_in_its_middle_eV": [0.85, 0.11], "k_mesh": [4, 2, 1], "largest_force_eV_per_angstrom": 0.063, "relaxation_settled": true, "thickest_mixed_layer_angstrom": 0.0, "contact_atoms": 60, "contact_atoms_over_3.6_angstrom_from_the_semiconductors": 48, "structure_from_the_learned_potential": {"lattice_angstrom": [[6.157, 0.0, 0.0], [0.0, 12.314, 0.0], [-3.179, -1.319, 44.005]], "species": ["Ge", "Ge", "Ge", "Ba", "Ba", "Ge", "Ba", "Ba", "Ge", "Ge", "Ge", "Ge", "Ge", "Si", "Si", "Si", "Si", "Si", "Si", "Si", "Si", "C", "C", "C", "C", "C", "C", "C", "C", "Si", "Si", "Si", "Si", "Si", "Si", "Si", "Si", "C", "C", "C", "C", "C", "C", "C", "C", "Si", "Si", "Si", "Si", "Si", "Si", "Si", "Si", "C", "C", "C", "C", "C", "C", "C", "C", "Si", "Si", "Si", "Si", "Si", "Si", "Si", "Si", "C", "C", "C", "C", "C", "C", "C", "C", "Si", "Si", "Si", "Si", "Si", "Si", "Si", "Si", "C", "C", "C", "C", "C", "C", "C", "C", "Si", "Si", "Si", "Si", "Si", "Si", "Si", "Si", "C", "C", "C", "C", "C", "C", "C", "C", "Si", "Si", "Si", "Si", "Si", "Si", "Si", "Si", "C", "C", "C", "C", "C", "C", "C", "C", "Si", "Si", "Si", "Si", "Si", "Si", "Si", "Si", "C", "C", "C", "C", "C", "C", "C", "C", "Si", "Si", "Si", "Si", "Si", "Si", "Si", "Si", "C", "C", "C", "C", "C", "C", "C", "C", "Si", "Si", "Si", "Si", "Si", "Si", "Si", "Si", "C", "C", "C", "C", "C", "C", "C", "C", "Si", "Si", "Si", "Si", "Si", "Si", "Si", "Si", "Ge", "Ge", "Ge", "Ge", "Ge", "Ba", "Ge", "Ge", "Ba", "Ba", "Ba", "Ge", "Ge", "Ge", "Ge", "Ge", "Ge", "Ge", "Ge", "Ge", "Ge", "Ge", "Ge", "Ge", "Ge", "Ge", "Ge", "Ge", "Ge", "Ba", "Ba", "Ba", "Ge", "Ge", "Ge", "Ge", "Ge", "Ge", "Ge", "Ge", "Ge", "Ge", "Ge", "Ge", "Ge", "Ge", "Ge"], "cartesian_positions_angstrom": [[0.15, 2.006, -18.209], [2.275, 10.442, -18.153], [4.396, 5.883, -18.124], [1.193, 7.261, -17.492], [4.49, 0.358, -15.997], [1.039, 10.601, -15.877], [1.646, 3.442, -15.768], [4.304, 8.794, -15.787], [4.672, 5.861, -14.416], [1.527, 0.292, -14.361], [1.546, 6.346, -14.309], [4.645, 3.308, -14.287], [1.487, 8.888, -14.126], [5.918, 0.022, -12.586], [3.317, 12.321, -12.586], [2.855, 3.119, -12.528], [0.241, 3.116, -12.528], [5.875, 9.21, -12.488], [3.34, 9.221, -12.489], [3.155, 6.153, -12.465], [6.094, 6.149, -12.444], [3.08, 1.545, -11.485], [6.127, 10.787, -11.488], [-0.003, 1.55, -11.479], [3.098, 10.786, -11.482], [3.069, 4.627, -11.405], [3.099, 7.698, -11.414], [0.025, 4.62, -11.4], [6.123, 7.696, -11.402], [1.534, 10.784, -10.41], [1.539, 1.518, -10.38], [4.618, 1.57, -10.377], [1.536, 7.711, -10.347], [4.616, 10.794, -10.339], [4.622, 4.608, -10.334], [1.545, 4.634, -10.302], [4.612, 7.687, -10.286], [1.537, 12.305, -9.292], [1.537, 9.258, -9.289], [4.616, 0.023, -9.28], [1.543, 3.062, -9.269], [4.617, 3.077, -9.26], [4.614, 9.252, -9.252], [1.54, 6.178, -9.246], [4.616, 6.145, -9.237], [0.001, 0.005, -8.182], [3.075, 0.005, -8.182], [0.004, 3.072, -8.169], [0.004, 9.249, -8.169], [3.077, 3.072, -8.167], [3.07, 9.25, -8.169], [0.002, 6.161, -8.152], [3.076, 6.16, -8.15], [0.0, 10.784, -7.086], [3.075, 10.785, -7.086], [0.001, 1.536, -7.085], [3.076, 1.536, -7.084], [6.158, 7.708, -7.081], [0.003, 4.614, -7.081], [3.076, 7.708, -7.08], [3.075, 4.614, -7.079], [4.617, 10.779, -5.992], [4.618, 1.537, -5.991], [1.539, 1.538, -5.989], [1.538, 10.781, -5.989], [4.618, 4.616, -5.989], [4.617, 7.703, -5.989], [1.538, 7.702, -5.986], [1.539, 4.616, -5.986], [1.539, 0.002, -4.9], [1.539, 3.078, -4.9], [1.539, 6.158, -4.902], [1.539, 9.24, -4.902], [4.618, 0.001, -4.902], [4.618, 3.078, -4.903], [4.618, 6.159, -4.904], [4.617, 9.24, -4.902], [3.079, 9.236, -3.81], [3.079, 0.0, -3.81], [3.079, 3.079, -3.81], [3.079, 6.157, -3.81], [6.157, 9.236, -3.81], [6.157, 0.0, -3.81], [6.157, 3.079, -3.81], [0.0, 6.157, -3.81], [3.079, 10.775, -2.721], [3.079, 1.539, -2.721], [3.079, 4.618, -2.721], [3.079, 7.696, -2.721], [6.157, 10.775, -2.721], [6.157, 1.539, -2.721], [6.157, 4.618, -2.721], [0.0, 7.696, -2.721], [4.618, 7.696, -1.633], [4.618, 10.775, -1.633], [4.618, 1.539, -1.633], [4.618, 4.618, -1.633], [1.539, 7.696, -1.633], [1.539, 10.775, -1.633], [1.539, 1.539, -1.633], [1.539, 4.618, -1.633], [4.618, 9.236, -0.544], [4.618, 0.0, -0.544], [4.618, 3.079, -0.544], [4.618, 6.157, -0.544], [1.539, 9.236, -0.544], [1.539, 0.0, -0.544], [1.539, 3.079, -0.544], [1.539, 6.157, -0.544], [0.0, 6.157, 0.544], [0.0, 9.236, 0.544], [0.0, 0.0, 0.544], [0.0, 3.079, 0.544], [3.079, 6.157, 0.544], [3.079, 9.236, 0.544], [3.079, 0.0, 0.544], [3.079, 3.079, 0.544], [0.0, 7.696, 1.633], [0.0, 10.775, 1.633], [0.0, 1.539, 1.633], [0.0, 4.618, 1.633], [3.079, 7.696, 1.633], [3.079, 10.775, 1.633], [3.079, 1.539, 1.633], [3.079, 4.618, 1.633], [1.539, 4.618, 2.721], [1.539, 7.696, 2.721], [1.539, 10.775, 2.721], [1.539, 1.539, 2.721], [4.618, 4.618, 2.721], [4.618, 7.696, 2.721], [4.618, 10.775, 2.721], [4.618, 1.539, 2.721], [1.539, 6.157, 3.81], [1.539, 9.236, 3.81], [1.539, 0.0, 3.81], [1.539, 3.079, 3.81], [4.618, 6.157, 3.81], [4.618, 9.236, 3.81], [4.618, 0.0, 3.81], [4.618, 3.079, 3.81], [3.076, 3.088, 4.877], [3.076, 6.17, 4.914], [3.076, 9.227, 4.926], [3.077, -0.018, 4.889], [6.16, 3.082, 4.87], [6.16, 6.174, 4.903], [6.16, 9.229, 4.924], [0.002, -0.017, 4.89], [0.004, 1.535, 5.928], [3.075, 1.538, 5.926], [0.005, 4.623, 5.943], [3.074, 4.622, 5.977], [0.004, 10.768, 6.021], [3.074, 10.767, 6.019], [0.006, 7.697, 6.058], [3.072, 7.697, 6.069], [4.616, 1.544, 6.977], [1.542, 1.539, 6.992], [4.641, 4.602, 7.023], [1.516, 4.606, 7.042], [4.616, 10.786, 7.11], [1.542, 10.782, 7.13], [4.624, 7.687, 7.171], [1.534, 7.686, 7.199], [4.645, 3.06, 8.058], [1.517, 3.057, 8.072], [4.612, 0.062, 8.101], [1.538, 0.055, 8.143], [4.629, 6.071, 8.189], [1.524, 6.071, 8.242], [4.63, 9.269, 8.263], [1.534, 9.269, 8.311], [3.082, 3.145, 9.097], [6.161, 2.739, 9.157], [3.089, 0.272, 9.173], [6.135, 0.334, 9.198], [3.099, 5.694, 9.254], [6.132, 5.938, 9.332], [3.104, 9.334, 9.391], [6.139, 9.43, 9.425], [3.311, 7.418, 10.895], [5.884, 7.62, 10.984], [3.298, 11.111, 11.042], [5.818, 4.157, 11.095], [5.958, 11.258, 11.15], [3.514, 1.874, 12.01], [1.608, 4.61, 12.738], [1.555, 7.118, 12.653], [4.521, 5.98, 13.795], [1.768, 10.099, 13.781], [0.234, 1.841, 14.473], [1.312, 4.855, 15.347], [3.345, 0.578, 15.191], [5.077, 8.978, 15.083], [3.313, 3.067, 16.045], [5.257, 11.267, 16.132], [0.914, 7.322, 16.109], [5.558, 4.068, 16.872], [1.509, 12.112, 16.789], [3.238, 8.206, 16.602], [0.517, 1.908, 17.827], [2.47, 10.145, 17.956], [4.322, 6.216, 17.697], [2.8, 2.829, 18.513], [4.776, 11.032, 18.594], [0.444, 6.993, 18.585], [4.694, 1.135, 19.198], [0.476, 9.379, 19.318], [2.497, 5.264, 19.13], [5.782, 4.202, 20.404], [1.732, 12.357, 20.491], [3.688, 8.247, 20.568], [4.633, 1.165, 21.724], [0.419, 9.364, 21.862], [2.631, 5.259, 21.696], [2.726, 2.856, 22.375], [4.598, 11.081, 22.457], [0.704, 6.918, 22.435], [0.441, 1.961, 23.058], [2.294, 10.275, 23.246], [4.579, 6.061, 23.152], [5.574, 3.906, 24.233], [1.236, 12.277, 24.364], [3.416, 8.216, 24.253], [3.218, 3.034, 24.835], [5.053, 11.481, 24.915], [1.224, 7.027, 24.892]]}, "structure_relaxed_in_r2scan": {"lattice_angstrom": [[6.157, 0.0, 0.0], [0.0, 12.314, 0.0], [-4.35, -0.132, 44.333]], "species": ["Ge", "Ge", "Ge", "Ba", "Ba", "Ge", "Ba", "Ba", "Ge", "Ge", "Ge", "Ge", "Ge", "Si", "Si", "Si", "Si", "Si", "Si", "Si", "Si", "C", "C", "C", "C", "C", "C", "C", "C", "Si", "Si", "Si", "Si", "Si", "Si", "Si", "Si", "C", "C", "C", "C", "C", "C", "C", "C", "Si", "Si", "Si", "Si", "Si", "Si", "Si", "Si", "C", "C", "C", "C", "C", "C", "C", "C", "Si", "Si", "Si", "Si", "Si", "Si", "Si", "Si", "C", "C", "C", "C", "C", "C", "C", "C", "Si", "Si", "Si", "Si", "Si", "Si", "Si", "Si", "C", "C", "C", "C", "C", "C", "C", "C", "Si", "Si", "Si", "Si", "Si", "Si", "Si", "Si", "C", "C", "C", "C", "C", "C", "C", "C", "Si", "Si", "Si", "Si", "Si", "Si", "Si", "Si", "C", "C", "C", "C", "C", "C", "C", "C", "Si", "Si", "Si", "Si", "Si", "Si", "Si", "Si", "C", "C", "C", "C", "C", "C", "C", "C", "Si", "Si", "Si", "Si", "Si", "Si", "Si", "Si", "C", "C", "C", "C", "C", "C", "C", "C", "Si", "Si", "Si", "Si", "Si", "Si", "Si", "Si", "C", "C", "C", "C", "C", "C", "C", "C", "Si", "Si", "Si", "Si", "Si", "Si", "Si", "Si", "Ge", "Ge", "Ge", "Ge", "Ge", "Ba", "Ge", "Ge", "Ba", "Ba", "Ba", "Ge", "Ge", "Ge", "Ge", "Ge", "Ge", "Ge", "Ge", "Ge", "Ge", "Ge", "Ge", "Ge", "Ge", "Ge", "Ge", "Ge", "Ge", "Ba", "Ba", "Ba", "Ge", "Ge", "Ge", "Ge", "Ge", "Ge", "Ge", "Ge", "Ge", "Ge", "Ge", "Ge", "Ge", "Ge", "Ge"], "cartesian_positions_angstrom": [[1.104, 1.063, -18.236], [2.609, 9.848, -17.694], [5.774, 4.861, -18.432], [2.534, 6.455, -18.088], [4.33, 0.205, -16.15], [1.12, 10.816, -15.879], [1.329, 3.298, -15.818], [5.393, 8.412, -16.534], [4.535, 5.777, -14.536], [1.522, 0.341, -14.262], [1.57, 6.465, -14.44], [4.538, 3.236, -14.278], [1.553, 9.017, -14.173], [5.935, 0.022, -12.571], [3.288, 12.333, -12.574], [2.827, 3.1, -12.528], [0.189, 3.096, -12.532], [5.907, 9.23, -12.538], [3.337, 9.238, -12.54], [3.12, 6.162, -12.465], [6.085, 6.158, -12.491], [3.065, 1.553, -11.463], [6.125, 10.786, -11.474], [-0.023, 1.555, -11.457], [3.1, 10.785, -11.475], [3.04, 4.63, -11.422], [3.101, 7.706, -11.433], [-0.008, 4.63, -11.432], [6.119, 7.693, -11.436], [1.533, 10.783, -10.413], [1.524, 1.518, -10.369], [4.601, 1.578, -10.362], [1.529, 7.714, -10.363], [4.612, 10.792, -10.34], [4.599, 4.615, -10.341], [1.518, 4.646, -10.314], [4.612, 7.686, -10.303], [1.53, 12.304, -9.284], [1.533, 9.253, -9.292], [4.608, 0.023, -9.273], [1.525, 3.076, -9.274], [4.605, 3.092, -9.256], [4.613, 9.245, -9.257], [1.528, 6.184, -9.254], [4.607, 6.149, -9.244], [-0.006, 0.005, -8.181], [3.068, 0.005, -8.181], [-0.007, 3.082, -8.168], [0.0, 9.247, -8.174], [3.062, 3.082, -8.169], [3.068, 9.246, -8.175], [-0.007, 6.165, -8.155], [3.067, 6.164, -8.155], [-0.004, 10.782, -7.09], [3.071, 10.782, -7.09], [-0.005, 1.541, -7.089], [3.069, 1.542, -7.09], [6.153, 7.708, -7.083], [-0.004, 4.62, -7.082], [3.071, 7.707, -7.085], [3.067, 4.62, -7.081], [4.613, 10.779, -5.994], [4.612, 1.539, -5.994], [1.534, 1.542, -5.99], [1.535, 10.781, -5.991], [4.612, 4.62, -5.989], [4.613, 7.705, -5.989], [1.535, 7.702, -5.987], [1.533, 4.619, -5.984], [1.538, 0.003, -4.905], [1.537, 3.079, -4.904], [1.538, 6.16, -4.904], [1.538, 9.24, -4.906], [4.616, 0.001, -4.907], [4.616, 3.079, -4.907], [4.616, 6.161, -4.907], [4.616, 9.241, -4.905], [3.079, 9.236, -3.81], [3.079, 0.0, -3.81], [3.079, 3.079, -3.81], [3.079, 6.157, -3.81], [6.157, 9.236, -3.81], [6.157, 0.0, -3.81], [6.157, 3.079, -3.81], [0.0, 6.157, -3.81], [3.079, 10.775, -2.721], [3.079, 1.539, -2.721], [3.079, 4.618, -2.721], [3.079, 7.696, -2.721], [6.157, 10.775, -2.721], [6.157, 1.539, -2.721], [6.157, 4.618, -2.721], [0.0, 7.696, -2.721], [4.618, 7.696, -1.633], [4.618, 10.775, -1.633], [4.618, 1.539, -1.633], [4.618, 4.618, -1.633], [1.539, 7.696, -1.633], [1.539, 10.775, -1.633], [1.539, 1.539, -1.633], [1.539, 4.618, -1.633], [4.618, 9.236, -0.544], [4.618, 0.0, -0.544], [4.618, 3.079, -0.544], [4.618, 6.157, -0.544], [1.539, 9.236, -0.544], [1.539, 0.0, -0.544], [1.539, 3.079, -0.544], [1.539, 6.157, -0.544], [0.0, 6.157, 0.544], [0.0, 9.236, 0.544], [0.0, 0.0, 0.544], [0.0, 3.079, 0.544], [3.079, 6.157, 0.544], [3.079, 9.236, 0.544], [3.079, 0.0, 0.544], [3.079, 3.079, 0.544], [0.0, 7.696, 1.633], [0.0, 10.775, 1.633], [0.0, 1.539, 1.633], [0.0, 4.618, 1.633], [3.079, 7.696, 1.633], [3.079, 10.775, 1.633], [3.079, 1.539, 1.633], [3.079, 4.618, 1.633], [1.539, 4.618, 2.721], [1.539, 7.696, 2.721], [1.539, 10.775, 2.721], [1.539, 1.539, 2.721], [4.618, 4.618, 2.721], [4.618, 7.696, 2.721], [4.618, 10.775, 2.721], [4.618, 1.539, 2.721], [1.539, 6.157, 3.81], [1.539, 9.236, 3.81], [1.539, 0.0, 3.81], [1.539, 3.079, 3.81], [4.618, 6.157, 3.81], [4.618, 9.236, 3.81], [4.618, 0.0, 3.81], [4.618, 3.079, 3.81], [3.077, 3.088, 4.88], [3.077, 6.168, 4.923], [3.076, 9.228, 4.933], [3.078, -0.014, 4.894], [6.159, 3.081, 4.876], [6.159, 6.173, 4.91], [6.159, 9.23, 4.932], [0.002, -0.013, 4.896], [0.004, 1.538, 5.929], [3.08, 1.542, 5.922], [0.002, 4.621, 5.941], [3.075, 4.617, 5.973], [0.004, 10.774, 6.018], [3.077, 10.77, 6.014], [0.003, 7.696, 6.055], [3.073, 7.697, 6.069], [4.616, 1.551, 6.989], [1.547, 1.546, 6.993], [4.641, 4.596, 7.031], [1.515, 4.601, 7.043], [4.617, 10.791, 7.116], [1.544, 10.788, 7.129], [4.625, 7.689, 7.183], [1.529, 7.687, 7.204], [4.641, 3.063, 8.066], [1.528, 3.059, 8.065], [4.612, 0.067, 8.109], [1.548, 0.058, 8.133], [4.624, 6.065, 8.186], [1.515, 6.067, 8.233], [4.636, 9.276, 8.264], [1.532, 9.276, 8.303], [3.08, 3.132, 9.122], [6.172, 2.738, 9.161], [3.086, 0.258, 9.179], [6.15, 0.361, 9.202], [3.088, 5.712, 9.248], [6.122, 5.925, 9.347], [3.102, 9.341, 9.377], [6.146, 9.462, 9.444], [3.317, 7.436, 10.882], [5.922, 7.632, 10.939], [3.311, 11.114, 11.058], [5.819, 4.119, 11.099], [6.0, 11.3, 11.151], [3.559, 1.846, 12.037], [1.613, 4.546, 12.672], [1.52, 7.079, 12.637], [4.5, 5.962, 13.732], [1.856, 10.039, 13.758], [0.268, 1.763, 14.442], [1.249, 4.861, 15.275], [3.414, 0.455, 15.258], [5.176, 8.915, 15.093], [3.213, 3.048, 15.999], [5.319, 11.178, 16.221], [1.001, 7.308, 16.089], [5.437, 4.115, 16.737], [1.563, 12.039, 16.834], [3.351, 8.122, 16.61], [0.44, 1.879, 17.81], [2.557, 10.021, 18.052], [4.45, 6.152, 17.857], [2.788, 2.764, 18.478], [4.866, 10.938, 18.686], [0.58, 6.956, 18.577], [4.638, 1.059, 19.245], [0.575, 9.287, 19.472], [2.587, 5.179, 19.15], [5.981, 4.077, 20.411], [1.656, 12.304, 20.528], [3.719, 8.256, 20.86], [4.557, 1.194, 21.782], [0.398, 9.166, 22.004], [2.922, 5.136, 21.659], [2.736, 2.832, 22.513], [4.351, 11.122, 22.636], [1.056, 6.738, 22.427], [0.407, 1.916, 23.136], [1.99, 10.484, 23.385], [4.927, 5.926, 23.087], [5.691, 3.876, 24.384], [0.969, 12.396, 24.697], [3.104, 8.692, 24.652], [3.269, 3.152, 24.944], [4.674, 11.704, 25.088], [1.135, 7.033, 24.88]]}}], "notes_on_the_results": {"notes": ["the search could add or remove atoms at the chemical potentials given, as if from a reservoir, and the interface energy includes what that gained; had the two crystals been their only source, with pure elements left over, the same cells would give 1.62 J/m², or less if those elements reacted in turn"]}, "run_times": ["structure search with the learned potential PET-MAD (228 atoms): 1,621 s on 16 vCPUs (AMD EPYC).", "r²SCAN relaxation in our DFT code (228 atoms): 762 s on 16 vCPUs (Intel Xeon).", "r²SCAN single point in our DFT code (228 atoms): 973 s on 16 vCPUs (Intel Xeon)."]}